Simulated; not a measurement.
{"series": "IrCp(CO)* (Cp is cyclopentadienyl, C5H5), on the clean faces of conductors", "what_changes": "the face", "about": "These values are gathered from the members' own records, and the series may have further members that aren't given here. A pair of members is compared in the methods that have both. The methods disagree on it if two put it in opposite orders, each by more than any stated margin, and it's otherwise too close to tell if one is within that margin. Signs are counted likewise. A percentage is null where the mean size is within the margin. Agreement between methods doesn't show that they're right.", "quantities": [{"quantity": "the energy of Ir(solid) + 6 CH4(g) + H2O(g) → IrCp(CO)* + 10.5 H2(g), in eV", "methods_and_checks": ["Plane-wave PAW DFT. rev-vdW-DF2 made the structures and vibrations, from starts that learned potentials proposed, and r²SCAN+rVV10, optB88-vdW and RPBE are single points on those structures. optB88-vdW is close kin to rev-vdW-DF2, so their agreement shows little, and RPBE has no dispersion, so it binds large fragments too weakly. A star marks what is adsorbed. Each fragment is alone in its cell on a clean face, where a film that grows is crowded and rough. Energies are electronic, with no zero-point energy unless they say so. Against 9 binding energies of H, O and small molecules on Ru, Rh and Ir, derived from measurements, the mean absolute error was 0.33 eV (29% of the mean size) in rev-vdW-DF2, 0.49 (43%) in r²SCAN+rVV10, 0.33 (29%) in optB88-vdW and 0.29 (25%) in RPBE. In rev-vdW-DF2, all of them were too strong. RPBE's error is mostly that of NH₃ and two alkanes, which it binds too weakly or not at all. In rev-vdW-DF2, 7 differences between them of over 0.2 eV (0.61 on average) were 25% off, and 100% had the right sign. So rev-vdW-DF2 missed our pass mark (0.2 eV and 25%, with differences under 50% off and 85% right in sign). Trends between faces are barely tested. No measured case had a halogen, a precursor or a large ligand, or was on Mo or a compound. In all 26 whole reactions that were checked against tabulated enthalpies (of metal halides, carbonyls and RuO₄), all four methods put the way from the gaseous precursor to the film too far uphill, by a mean 1.6 to 1.9 eV a molecule (47% to 57% of the mean size). Their spread doesn't show this error, and how it's shared among the steps is unknown."], "members": [{"member": "Ir(100)", "note": "It has a ring that lies on the slab, and holds its Ir by only one carbon, so it's well on the way to splitting.", "rev-vdW-DF2": 4.71, "r²SCAN+rVV10": 5.28, "optB88-vdW": 4.72, "RPBE": 6.85}, {"member": "Ir(111)", "rev-vdW-DF2": 5.86, "r²SCAN+rVV10": 6.47, "optB88-vdW": 5.77, "RPBE": 7.54}, {"member": "Ir(211)", "note": "It has a ring that lies on the slab, and holds its Ir by only one carbon, so it's well on the way to splitting.", "rev-vdW-DF2": 4.41, "r²SCAN+rVV10": 4.89, "optB88-vdW": 4.47, "RPBE": 6.56}, {"member": "IrAl(110)", "rev-vdW-DF2": 6.3, "r²SCAN+rVV10": 7.01, "optB88-vdW": 6.2, "RPBE": 7.88}, {"member": "IrSi(011)", "note": "In DFT 1 of its 5 starts didn't stay whole, and the lowest of those became Ir(Cp)* + CO*, so this minimum may be a high and short-lived one, whose energy is no guide to how strongly the face binds it.", "rev-vdW-DF2": 6.46, "r²SCAN+rVV10": 7.19, "optB88-vdW": 6.5, "RPBE": 8.45}], "agreement": {"margin": 0.05, "all methods but RPBE": {"on_each_member's_sign": {"agree": 5, "disagree": 0}, "on_each_pair's_order": {"agree": 10, "disagree": 0}}, "all methods": {"on_each_member's_sign": {"agree": 5, "disagree": 0}, "on_each_pair's_order": {"agree": 10, "disagree": 0}}, "r²SCAN+rVV10 against rev-vdW-DF2": {"on_each_member's_sign": {"agree": 5, "disagree": 0}, "on_each_pair's_order": {"agree": 10, "disagree": 0}, "mean_difference": 0.62, "mean_absolute_difference_as_percent_of_the_mean_size": 11.2, "mean_absolute_difference_in_changes_between_members_as_percent_of_their_mean_size": 11.2}, "optB88-vdW against rev-vdW-DF2": {"on_each_member's_sign": {"agree": 5, "disagree": 0}, "on_each_pair's_order": {"agree": 10, "disagree": 0}, "mean_difference": -0.016, "mean_absolute_difference_as_percent_of_the_mean_size": 1.1, "mean_absolute_difference_in_changes_between_members_as_percent_of_their_mean_size": 7.9}, "RPBE against rev-vdW-DF2": {"on_each_member's_sign": {"agree": 5, "disagree": 0}, "on_each_pair's_order": {"agree": 10, "disagree": 0}, "mean_difference": 1.91, "mean_absolute_difference_as_percent_of_the_mean_size": 34.4, "mean_absolute_difference_in_changes_between_members_as_percent_of_their_mean_size": 28.1}}}]}